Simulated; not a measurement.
{"formula": "Ca3SeS2", "space_group": "P-3m1", "property": "surface energy and band edges", "of": {"face": "(1 0 -1 0)", "termination": "half a plane of CaSe, with CaS at 1.18 Å beneath it as cut"}, "method": {"name": "r²SCAN on a slab, with HSE06 for the band edges that are marked so", "program": "dft", "known_error": "In our tests on ten faces, ionisation energies were on average 0.4 eV off in HSE06 and 0.8 in r²SCAN, and up to 1.1 and 1.7 too low (MgO), and seven faces' affinities 0.3 and 0.4 eV off on average, and up to 0.9 and 1.2; the surface energy is untested."}, "notes": ["The band edges are the crystal's own, and leave out the face's states in the gap.", "The cut leaves half of one plane on each side, and a face that ends in a whole plane can have very different values.", "The cut breaks 12.2 Ca–S (2.86 to 2.87 Å) and 7.3 Ca–Se (2.93 Å) bonds per nm², for the two new faces together.", "The slab is bare and stoichiometric. A learned potential (PET-OMat) chose its cut and starting positions, from which r²SCAN relaxed it, with its middle held. A reconstruction may have been missed.", "The remaining notes are on the crystal's structure and ground state.", "The gap in r²SCAN is typically 20 to 30% too narrow, by our tests."], "structure": {"cell": {"a": 4.083, "c": 10.008}, "sites": [["Ca", "1a", 0, 0, 0], ["Ca", "2d", "1/3", "2/3", 0.3255], ["Se", "1b", 0, 0, 0.5], ["S", "2d", "1/3", "2/3", 0.8372]], "relaxed_in": "r²SCAN", "starting_structure": "a calculated one from the Open Quantum Materials Database", "slab": {"atoms": 72, "thickness_A": 21.2, "surface_cell": {"a": 8.17, "b": 10.01, "gamma": 90.0}}}, "values": {"surface_energy_J_per_m2": 1.07, "ionisation_energy_eV": 5.01, "electron_affinity_eV": 2.45, "ionisation_energy_hse06_eV": 5.32, "electron_affinity_hse06_eV": 2.21, "gap_at_face_eV": 2.4, "filled_surface_states_above_valence_top_eV": 0.16, "tensile_surface_stress_averaged_over_directions_N_per_m": -0.5, "outer_atoms_move_out_from_slab_middle_A": {"Ca": -0.28, "Se": 0.17}}, "ground_state": {"method": "r²SCAN", "program": "dft", "energy_above_hull_meV_per_atom": 7, "magnetic_order": "none"}, "notes_on_the_results": {"notes": ["Another cut of this face gives 1.13 J/m²."]}, "run_times": {"this_property": ["The learned potential PET-OMat, first guess at the structure, which DFT may not use (6 atoms): 11 s on 4 vCPUs (AMD EPYC).", "The learned potential PET-OMat, screening and relaxations of candidate slabs, 3 runs (at most 128 atoms): from 45 s (1 face) to 2.0 min (14 faces) on 16 vCPUs, summing to 3.7 min.", "r²SCAN relaxation in a fixed cell, 10 runs (cell with vacuum): from 27 s (30 atoms, 8 k-points, 4 steps) to 86 s (84 atoms, 4 k-points, 4 steps) on 16 vCPUs (Intel Xeon), summing to 8.0 min.", "r²SCAN single point, 8 runs: from 9 s (6 atoms, 70 k-points) to 77 s (30 atoms, 10 k-points, cell with vacuum) on 4 vCPUs (Intel Xeon), summing to 4.0 min.", "r²SCAN single point, 11 runs (cell with vacuum): from 10 s (48 atoms, 4 k-points) to 98 s (84 atoms, 6 k-points) on 16 vCPUs, summing to 8.2 min.", "r²SCAN single point with band energies, 5 runs (cell with vacuum): from 67 s (36 atoms, 10 k-points, bands at 21 k-points) to 2.9 min (84 atoms, 6 k-points, bands at 17 k-points) on 16 vCPUs (Intel Xeon), summing to 10 min.", "r²SCAN single point with band energies, 2 runs (6 atoms, bands at 1 k-point): 6 s (50 k-points) and 7 s (72 k-points) on 4 vCPUs (Intel Xeon).", "HSE06 single point (6 atoms, 72 k-points): 10 s on 16 vCPUs (AMD EPYC).", "HSE06 single point, 5 runs (cell with vacuum): from 37 s (30 atoms, 3 k-points) to 2.1 min (48 atoms, 4 k-points) on 16 vCPUs, summing to 6.5 min.", "Together these used 10 vCPU-hours.", "These runs were for 5 cuts of its faces together."]}}